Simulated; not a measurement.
{"formula": "CrTeSe4", "space_group": "P2/m", "property": "Bader charges", "method": {"name": "r²SCAN+rVV10, with Bader's analysis of the density", "program": "our DFT code", "known_error": "In our tests on over 100 crystals, our DFT code's and VASP's mean charges of an element differed by 0.01 e in the median, and by about 0.3 e at most, in perchlorates, where our DFT code's match a calculation with all the electrons."}, "notes": ["Sites are numbered by element in the order of the structure's list, and are given only where an element's atoms differ by 0.05 e or more.", "A Bader charge is not an oxidation state: in a salt it's usually smaller, and in an alloy it also counts how the atoms share the space.", "Our own script averages the atoms' charges, and gives any maximum of the density on a bond between two like atoms of a non-metal or metalloid to those atoms.", "Electrons between the atoms, as in an electride, count as an atom's unless the density has a maximum there.", "The values leave out spin–orbit coupling.", "The remaining notes are on the crystal's structure and ground state.", "Without a U, r²SCAN+rVV10 can turn an insulating sulfide or selenide with moments into a metal, as r²SCAN did GaV₄S₈ in our tests, though most such metals had no gap in HSE06 either.", "r²SCAN+rVV10 can give a metal moments that are too large, or that the real one lacks, and can choose the wrong order."], "caution": "The crystal's structure or ground state is in some doubt; see the notes after the results.", "values": {"mean_charges_e": {"Cr": 1.25, "Te": 0.91, "Se": -0.54}, "charges_of_unlike_sites_e": {"Se1": -0.49, "Se2": -0.59}, "mean_basin_volumes_Å3": {"Cr": 10.6, "Te": 21.0, "Se": 28.0}}, "structure": {"cell": {"a": 5.856, "b": 3.732, "c": 6.569, "beta": 91.85}, "sites": [["Cr", "1a", 0, 0, 0], ["Te", "1f", 0, 0.5, 0.5], ["Se", "2m", 0.2635, 0, 0.3108], ["Se", "2n", 0.2446, 0.5, 0.8597]], "relaxed_in": "r²SCAN+rVV10", "starting_structure": "a calculated one from the Alexandria database"}, "ground_state": {"method": "r²SCAN+rVV10", "program": "our DFT code", "energy_above_hull_meV_per_atom": 13, "magnetic_order": "ferromagnetic", "kind_of_order_is_decided_in_this_method": false}, "notes_on_the_results": {"notes": ["The remaining notes are on the crystal's structure and ground state.", "The magnetic order is undecided, since the lowest states are too close to rank with confidence."]}, "run_times": {"this_property": ["Our DFT code, r²SCAN+rVV10 single point with Bader charges (6 atoms, 704 k-points, spin-polarised): 47 s on 16 vCPUs (AMD EPYC)."]}}